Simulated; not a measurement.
{"formula": "Ca4PdN2", "space_group": "Cmcm", "property": "point defect", "of": {"defect": "N vacancy"}, "method": {"name": "DD-RSH-CAM supercell at one k-point, with the atoms held where r²SCAN left them after a search in PBEsol, and corrected for its size", "program": "VASP 6.6.1, with our DFT code for the band gap and the permittivities, our DFT code for the step to the valence-band top, and pydefect 0.10.1 for the correction", "known_error": "Seven anion vacancies' levels were 0.2 eV from measured ones on average. Any check of this hybrid's levels against measurement, here or in the notes, used r²SCAN's step from the supercell's highest filled level to the valence-band top. None was repeated with the hybrid's own step, which is used here. That step is calculated in our DFT code, and is taken to be the same in VASP."}, "notes": ["Charges from +3 to −1 were calculated, in a supercell of 70 atoms whose images lie 11.0 Å apart. There, at one mean-value k-point, away from Γ, VASP relaxed ten defect structures with PBEsol, and then, with r²SCAN, the best at each charge that the defect held. A relaxation stops, often at its first step in the second functional, once it is predicted to gain under 4 meV more in the first or 8 meV in the second, and that gain is counted. One that runs out of steps may have up to 50 meV left. The size correction (after Kumagai and Oba) uses a static permittivity of 20 to 34 by axis."], "caution": "Some of these results are doubtful; see the notes after them.", "structure": {"cell": {"a": 3.675, "b": 12.082, "c": 12.311}, "sites": [["Ca", "4a", 0, 0, 0], ["Ca", "4c", 0, 0.4398, 0.25], ["Ca", "8f", 0, 0.2617, 0.5999], ["Pd", "4c", 0, 0.1223, 0.25], ["N", "8f", 0, 0.3637, 0.0697]], "relaxed_in": "r²SCAN", "starting_structure": "a calculated one from the Alexandria database"}, "values": {"host_band_gap_eV": 0.71, "stable_charges": [2, 1, 0], "further_charges_may_be_stable": true, "transition_levels": [{"charges": "+2/+1", "above_valence_band_eV": 0.14, "below_conduction_band_eV": 0.58}, {"charges": "+1/0", "above_valence_band_eV": null, "below_conduction_band_eV": null}]}, "ground_state": {"method": "r²SCAN", "program": "our DFT code", "energy_above_hull_meV_per_atom": 66, "magnetic_order": "none"}, "notes_on_the_results": {"notes": ["VASP then ran DD-RSH-CAM on three of the defect's structures and on the perfect cell, with the atoms held. Those are the states that were stable in r²SCAN or might become so, and the hybrid hasn't tested any other charge. The valence-band top is the perfect cell's highest level, moved by DD-RSH-CAM's own step from its k-point to the true top, and the gap of 0.7 eV is DD-RSH-CAM's by our DFT code. The step from the perfect cell's highest filled level to the valence-band top is 0.12 eV, by two DD-RSH-CAM runs in our DFT code on r²SCAN's structures: the perfect supercell at its one k-point, and the crystal's own cell on a k-mesh. Having only one k-point shifts that level, usually downwards through the exact exchange, and counting the step from it cancels that error. DD-RSH-CAM's share of exact exchange falls from 100% at short range to 8% at long range, which is the inverse of the crystal's electronic permittivity, and is half way between at 0.4 Å. Where a band edge is made of d levels whose shell isn't full, DD-RSH-CAM's gap can be far too wide: by 1 to 3 eV in the monoxides from MnO to NiO (Liu et al., 2020, J. Phys.: Condens. Matter 32, 015502). In our tests it is 0.7 eV too wide in TiO₂, whose shell is empty, and in LiCoO₂, whose cobalt has no moment, it is 6.5 eV where HSE06 gives 4.2.", "As the Fermi level rises through the gap, the defect's charge goes from +2 to +1, then 0. (+2/+1) lies 0.14 eV above the valence-band top and 0.58 eV below the conduction-band bottom. (+1/0) isn't settled: at a charge of 0, its electron might trap itself in so polar a crystal, and no distortion that would trap it was calculated. It isn't known whether the defect can turn negative.", "Counting from the valence-band top, the study from r²SCAN's energies, in HSE06's gap of 0.8 eV, has (+2/+1) at 0.32 eV; (+1/0) not settled. That puts (+2/+1) 0.44 eV below HSE06's conduction-band bottom.", "At a charge of +1, its 6 nearest Ca (at first 2.40 to 2.61 Å away) move about 0.2 Å outwards. At a charge of +2, with one unpaired electron, its 6 nearest Ca (at first 2.40 to 2.61 Å away) move about 0.25 Å outwards.", "That near the valence-band top, and at so high a charge, (+2/+1) may not lie in the gap at all, given the error of the correction for the cell's size.", "The remaining notes are on the crystal's structure and ground state.", "At its size, the gap in r²SCAN is typically 20 to 40% too narrow, by our tests, and can be under half the real one."]}, "run_times": {"this_property": ["Our DFT code, r²SCAN DFPT permittivity and Born charges with their ground state (14 atoms, 80 k-points, 270-point k-mesh for the density and further k-points of its own for the field's response): 2.4 min on 16 vCPUs (Intel Xeon).", "Our DFT code, RPA@r²SCAN dielectric matrix at one q-point with its ground state (14 atoms, 3 k-points, 1,140 empty bands, 150 eV screening cutoff): 24 s on 16 vCPUs (Intel Xeon).", "Our DFT code, DD-RSH-CAM single point, 2 runs (14 atoms, 96 k-points): 2.5 to 4.6 min each on 16 vCPUs.", "Our DFT code, DD-RSH-CAM's screened stand-in single point with band energies (14 atoms, 96 k-points, bands at 3 k-points): 4.7 min on 16 vCPUs (Intel Xeon).", "Our DFT code, r²SCAN single point (14 atoms, 40 k-points): 12 s on 4 vCPUs (Intel Xeon).", "Our DFT code, HSE06 single point with band energies (14 atoms, 96 k-points, bands at 3 k-points): 3.8 min on 16 vCPUs (AMD EPYC).", "Our DFT code, HSE06 single point (14 atoms, 96 k-points): 2.5 min on 16 vCPUs (Intel Xeon).", "Our DFT code, r²SCAN single point with band energies (14 atoms, 96 k-points, bands at 4 k-points): 19 s on 4 vCPUs (Intel Xeon).", "Our DFT code, r²SCAN DFPT Γ-point phonons, permittivity and Born charges with their ground state (14 atoms, 80 k-points, 270-point k-mesh for the density and further k-points of its own for the field's response): 3.0 min on 16 vCPUs (Intel Xeon).", "pydefect, finite-size charge corrections, 14 runs: 2 to 4 s each on 4 vCPUs, summing to 33 s.", "Our DFT code, DD-RSH-CAM single point of the perfect supercell for the step to the valence-band top (70 atoms, 1 k-point): 22 s on 16 vCPUs (Intel Xeon).", "Our DFT code, DD-RSH-CAM single point with band edges for the step to the valence-band top (14 atoms, 56 k-points): 25 s on 16 vCPUs (Intel Xeon).", "Its runs, timed or not, include those on the perfect crystal, and the semilocal search for the defect's structures."]}}